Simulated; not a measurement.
{"formula": "Sc6In2N", "space_group": "Fm-3m", "property": "plasma frequency and Fermi velocity", "method": {"name": "r²SCAN", "program": "The DFT code and BoltzTraP2 26.3.1", "known_error": "In our tests on 28 metals, its plasma frequencies missed the measured ones by 13% in the median and were mostly too high, most of all in the magnets Fe and FeSn, at 1.7 and 2.6 times the measured."}, "notes": ["BoltzTraP2 interpolated the bands from 120 irreducible k-points. The sums over the Fermi surface are at 300 K, without spin–orbit coupling. The plasma frequency is Drude's, unscreened. All electrons are taken to have one mean free path λ, which isn't calculated. Correlations that make electrons heavier are left out.", "These are the figures of the magnetic order that is given, and can change much with that order."], "caution": "The crystal's structure or ground state is in some doubt; see the notes after the results.", "structure": {"cell": {"a": 9.006}, "sites": [["Sc", "24e", 0.2448, 0, 0], ["In", "8c", 0.25, 0.25, 0.25], ["N", "4a", 0, 0, 0]], "relaxed_in": "r²SCAN", "starting_structure": "a calculated one from the Alexandria database"}, "values": {"plasma_frequency_eV": 2.36, "rms_fermi_velocity_1e5_m_per_s": 2.3, "resistivity_times_mean_free_path_1e-16_ohm_m2": 21.4, "spin_polarisation_of_current_percent": 34}, "ground_state": {"method": "r²SCAN", "program": "dft", "energy_above_hull_meV_per_atom": 44, "magnetic_order": "ferromagnetic", "kind_of_order_is_decided_in_this_method": false}, "notes_on_the_results": {"notes": ["The mean plasma frequency is 1.93 eV for the majority spin and 1.36 eV for the minority spin, which add in squares. In these sums the two spins have 0.55 and 0.27 states per eV and atom, with root-mean-square velocities of 2.29 and 2.32 × 10⁵ m/s. With one relaxation time, the current's spin polarisation is 34%, in favour of the majority spin.", "The remaining notes are on the crystal's structure and ground state.", "The magnetic order is undecided, since the lowest states are too close to rank with confidence. DFT often gives a metal weak moments that the real one lacks, so this one's may not be real."]}, "run_times": {"this_property": ["r²SCAN single point with band energies (9 atoms, 8×8×8 k-mesh, bands at 22 k-points, spin-polarised): 19 s on 4 vCPUs (AMD EPYC).", "r²SCAN single point with band energies, 4 runs (9 atoms, 8×8×8 k-mesh, spin-polarised): from 10 s (bands at 56 k-points) to 21 s (bands at 320 k-points) on 16 vCPUs (AMD EPYC), summing to 63 s.", "BoltzTraP2, band interpolation and Boltzmann transport, 3 runs (9 atoms, 12 bands): from 5 s (120 irreducible k-points) to 6 s (56 irreducible k-points) on 4 vCPUs (AMD EPYC), summing to 17 s.", "Together these used 19 vCPU-minutes."]}}